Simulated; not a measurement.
{"formula": "Pr5Sn3", "space_group": "P6_3/mcm", "property": "electric field gradients and quadrupole couplings", "method": {"name": "r²SCAN", "program": "our DFT code", "known_error": "In our tests on 74 crystals, none a known magnet or with a U, 83 quadrupole couplings lay typically 10% from the measured ones, but small ones can be far off, and in four salts with nearly degenerate d orbitals Fe's Mössbauer splittings were mostly 1.6 to 3 times too large."}, "notes": ["The gradients are for atoms at rest. Vzz is the tensor's principal value of largest size. A site's number counts its element's sites in the structure's order.", "Spin–orbit coupling is left out, which can move the gradients at and beside Sn. In our tests it moved some heavy elements' by next to nothing, and Bi's in Bi₂Se₃ by over half.", "The gradients are those of the magnetic state, whose order, uneven filling of the orbitals or slight distortion can give a site a gradient or an asymmetry that the structure's symmetry forbids. Where it makes a site's atoms differ, the largest is given.", "In our tests on five metals of lanthanides with 4f in the core, each relaxed in both codes, our DFT code's and VASP's gradients at atoms other than the lanthanide and Pt differed by up to a quarter, and small ones and their asymmetries by more.", "The remaining notes are on the crystal's structure and ground state.", "Pr is calculated as trivalent, with its 4f electrons held in the core, so their moment and levels are left out. Its PAW file is pslibrary's, regenerated with an added f projector that was set by agreement with VASP.", "The ground state's values with spin–orbit coupling are our DFT code's without it, plus the changes that VASP finds in r²SCAN, since our DFT code can't add it with our PAW files that hold 4f electrons in the core."], "caution": "The crystal's structure or ground state is in some doubt; see the notes after the results.", "values": {"sites": {"Pr1": {"Vzz_1e21_V_per_m2": null}, "Pr2": {"Vzz_1e21_V_per_m2": null}, "Sn": {"Vzz_1e21_V_per_m2": 11.4, "asymmetry": 0.11, "Vzz_axis": "along c"}}}, "structure": {"cell": {"a": 9.372, "c": 6.945}, "sites": [["Pr", "4d", "1/3", "2/3", 0], ["Pr", "6g", 0.2432, 0, 0.25], ["Sn", "6g", 0.6067, 0, 0.25]], "relaxed_in": "r²SCAN", "starting_structure": "a calculated one from the Materials Project"}, "ground_state": {"method": "r²SCAN", "program": "our DFT code", "energy_above_hull_meV_per_atom": 0, "magnetic_order_without_4f_moments": "ferromagnetic", "kind_of_order_is_decided_in_this_method": false}, "notes_on_the_results": {"notes": ["In 10²¹ V/m², Vzz comes out as +2.78 (asymmetry 0.00) at Pr1 and −9.02 (asymmetry 0.07) at Pr2. That isn't given as a value, since the 4f electrons are frozen as a round shell, which leaves out their own gradient.", "By Löwdin's projections, Sn's p orbital along the axis of Vzz holds 1.03 electrons, and the two across it 1.11 each on average. These counts move charge from anions to cations, so they compare only between sites with like neighbours, and to about 0.03 electron. In our tests an imbalance of under 0.2 electron followed the gradient poorly.", "The remaining notes are on the crystal's structure and ground state.", "DFT often gives a metal weak moments, outside its 4f shells, that the real one lacks, so this one's may not be real."]}, "run_times": {"this_property": ["Our DFT code, r²SCAN single point with electric field gradients, 2 runs (16 atoms, spin-polarised): 51 s (189 k-points) and 88 s (441 k-points) on 16 vCPUs (AMD EPYC).", "Our DFT code, r²SCAN single point (16 atoms, 189 k-points, spin-polarised): 70 s on 16 vCPUs (AMD EPYC).", "Together these used 56 vCPU-minutes."]}}